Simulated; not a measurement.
{"formula": "Gd2RuOsP2O2", "space_group": "P-4m2", "property": "band gap", "method": {"name": "HSE06, without phonons or spin–orbit coupling", "program": "dft", "known_error": "In our tests HSE06 left no gap in two magnets that are measured to have one of about 1 eV or more."}, "notes": ["The calculation keeps the crystal's symmetry, so it could miss a gap that needs orbitals or charges to order, or atoms to pair.", "The remaining notes are on the crystal's structure and ground state.", "r²SCAN can choose the wrong magnetic order in a metal."], "structure": {"cell": {"a": 3.986, "c": 8.051}, "sites": [["Gd", "2g", 0, 0.5, 0.3625], ["Ru", "1a", 0, 0, 0], ["Os", "1b", 0.5, 0.5, 0], ["P", "2g", 0, 0.5, 0.8516], ["O", "1c", 0.5, 0.5, 0.5], ["O", "1d", 0, 0, 0.5]], "relaxed_in": "r²SCAN", "starting_structure": "a calculated one from the Open Quantum Materials Database"}, "values": {"band_gap_eV": 0.0}, "ground_state": {"method": "r²SCAN", "program": "dft", "energy_above_hull_meV_per_atom": 0, "band_gap_eV": 0.0, "band_gap_with_spin_orbit_eV": 0.0, "magnetic_order": "antiferromagnetic"}, "run_times": {"this_property": ["HSE06 single point with band energies, 2 runs (8 atoms, 128 k-points, bands at 5 k-points, spin-polarised): 1.8 to 2.6 min each on 16 vCPUs (Intel Xeon).", "PBEsol+U single point, 2 runs (8 atoms, 18 k-points, spin-polarised): 9 s each on 4 vCPUs (Intel Xeon).", "PBEsol+U search for the lowest filling of the orbitals (8 atoms, 18 k-points, spin-polarised, light settings): 10 s on 4 vCPUs (Intel Xeon).", "Together these used 73 vCPU-minutes."]}}